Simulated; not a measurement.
{"formula": "Ba3InP3", "space_group": "Pnma", "property": "surface energy and band edges", "of": {"face": "(1 0 0)", "termination": "P, with Ba at 0.09 Å beneath it as cut"}, "method": {"name": "r²SCAN+rVV10 on a slab, with HSE06 for the band edges that are marked so", "program": "dft", "known_error": "In our tests on ten faces, ionisation energies were on average 0.4 eV off in HSE06 and 0.8 in r²SCAN, and up to 1.1 and 1.7 too low (MgO), and seven faces' affinities 0.3 and 0.4 eV off on average, and up to 0.9 and 1.2; the surface energy is untested."}, "notes": ["The cut breaks 9.4 Ba–P (3.31 to 3.44 Å) bonds per nm², for the two new faces together.", "The slab is bare and stoichiometric. A learned potential (PET-OMat) chose its cut and starting positions, from which r²SCAN+rVV10 relaxed it, with its middle held. A reconstruction may have been missed."], "caution": "The crystal's structure or ground state is in some doubt; see the notes after the results.", "values": {"surface_energy_J_per_m2": 0.47, "ionisation_energy_eV": 2.86, "electron_affinity_eV": 2.03, "ionisation_energy_hse06_eV": 3.04, "electron_affinity_hse06_eV": 1.84, "gap_at_face_eV": 0.84, "tensile_surface_stress_averaged_over_directions_N_per_m": 0.5, "outer_atoms_move_out_from_slab_middle_A": {"P": -0.07}}, "structure": {"cell": {"a": 13.748, "b": 4.5, "c": 14.124}, "sites": [["Ba", "4c", 0.0829, 0.25, 0.1066], ["Ba", "4c", 0.2768, 0.25, 0.303], ["Ba", "4c", 0.3652, 0.25, 0.0021], ["In", "4c", 0.0529, 0.25, 0.7038], ["P", "4c", 0.0409, 0.25, 0.3503], ["P", "4c", 0.0843, 0.25, 0.8835], ["P", "4c", 0.2294, 0.25, 0.6303]], "relaxed_in": "r²SCAN+rVV10", "starting_structure": "a calculated one from the Alexandria database", "slab": {"atoms": 56, "thickness_A": 27.5, "surface_cell": {"a": 4.5, "b": 14.12, "gamma": 90.0}}}, "ground_state": {"method": "r²SCAN+rVV10", "program": "dft", "energy_above_hull_meV_per_atom": 0, "magnetic_order": "none"}, "notes_on_the_results": {"notes": ["The remaining notes are on the crystal's structure and ground state.", "Learned potentials relaxed some other structures of this formula and put them higher, and DFT didn't calculate them, so one may still be lower.", "At its size, the gap in r²SCAN+rVV10 is typically 20 to 40% too narrow, by our tests, and can be under half the real one."]}, "run_times": {"this_property": ["The learned potential PET-OMat, first guess at the structure, which DFT may not use (28 atoms): 14 s on 4 vCPUs (AMD EPYC).", "The learned potential PET-OMat, screening and relaxations of candidate slabs, 3 runs (at most 128 atoms): from 38 s (1 face) to 6.2 min (13 faces) on 16 vCPUs, summing to 8.5 min.", "r²SCAN+rVV10 relaxation in a fixed cell, 6 runs (10 k-points, cell with vacuum): from 24 s (28 atoms, 5 steps) to 1.9 min (84 atoms, 6 steps) on 16 vCPUs (AMD EPYC), summing to 5.5 min.", "r²SCAN+rVV10 single point, 11 runs: from 12 s (28 atoms, 8 k-points, cell with vacuum) to 86 s (84 atoms, 14 k-points, cell with vacuum) on 16 vCPUs (AMD EPYC), summing to 5.6 min.", "r²SCAN+rVV10 single point (28 atoms, 8 k-points, cell with vacuum): 50 s on 4 vCPUs (AMD EPYC).", "r²SCAN+rVV10 single point with band energies, 4 runs: from 12 s (28 atoms, 24 k-points, bands at 1 k-point) to 2.5 min (84 atoms, 14 k-points, bands at 15 k-points, cell with vacuum) on 16 vCPUs (AMD EPYC), summing to 6.3 min.", "HSE06 single point with band energies (28 atoms, 6 k-points, bands at 1 k-point): 21 s on 32 vCPUs (AMD EPYC).", "HSE06 single point, 3 runs (cell with vacuum): from 87 s (28 atoms, 8 k-points) to 1.8 min (56 atoms, 4 k-points) on 16 vCPUs (AMD EPYC), summing to 4.9 min.", "Together these used 8.5 vCPU-hours.", "These runs were for 3 cuts of its faces together."]}}